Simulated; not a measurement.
{"formula": "Mg2Ir5Si3", "space_group": "Cmc2_1", "property": "relaxed structure and formation energy", "method": {"name": "r²SCAN", "program": "our DFT code", "known_error": "On alloys and other crystals with few anions or none in our tests, it missed measured formation enthalpies by 0.05 eV per atom and volumes by 1.5% on average. Its competing phases and elements may have used any of our builds. Put on one zero, their energies agreed within 0.13 meV per atom in nine of ten, but about one magnetic run in fifty ended in another state."}, "notes": ["A learned potential took the relaxation's first steps, and DFT finished it. No distortion of lower symmetry was looked for, except any that an order of spins or orbitals brings, so the crystal may be unstable against one.", "The values with spin–orbit coupling rest on a further run, with no atom moved. All the others leave it out. In our tests on six compounds, our DFT code and VASP differed by 0.01 eV per atom on average in the coupling's effect on the formation energy.", "The hull is built from a list of measured and predicted phases of these elements, in the same method. Most of those were relaxed by a learned potential and then loosely by DFT, which in a few left the potential's cell as it was.", "In our tests the cohesive energies of 22 transition metals missed by 0.4 eV per atom on average, and a compound carries its elements' errors in proportion.", "The states at the Fermi level are averaged over about 0.1 eV.", "A label such as Mg1 counts that element's sites, in the structure's order.", "The formation energy is relative to hcp Mg, fcc Ir and diamond Si.", "Our list of phases has no other structure of this formula, so none was compared."], "values": {"formation_energy_eV_per_atom": -0.625, "energy_above_hull_meV_per_atom": 62, "cohesive_energy_eV_per_atom": 5.93, "band_gap_eV": 0.0, "states_at_fermi_level_per_eV_per_atom": 0.36, "unenhanced_sommerfeld_coefficient_mJ_per_K2_per_mol_of_atoms": 0.85, "density_g_per_cm3": 12.59, "volume_Å3_per_atom": 14.42, "magnetic_order": "none", "formation_energy_with_spin_orbit_eV_per_atom": -0.601, "band_gap_with_spin_orbit_eV": 0.0, "states_at_fermi_level_with_spin_orbit_per_eV_per_atom": 0.37, "dimensions_of_bonding": 3, "is_polar": true, "nearest_neighbours_Å": {"Ir–Si": 2.33, "Mg–Si": 2.61, "Mg–Ir": 2.7}, "neighbours": {"Mg1": "5 Si (1 at 2.61, 2 at 2.71 and 2 at 2.76 Å), 6 Ir at 2.79 to 2.94 Å and 2 Mg at 3.10 Å", "Mg2": "11 Ir at 2.70 to 3.36 Å and 2 Si at 2.84 Å [3 more Si at 3.23 to 3.24 Å]", "Ir1": "3 Si (2 at 2.37 and 1 at 2.49 Å), 5 Ir (1 at 2.74, 2 at 2.89 and 2 at 2.94 Å) and 4 Mg (1 at 2.79, 1 at 2.85 and 2 at 2.88 Å)", "Ir2": "4 Si (1 at 2.35, 1 at 2.37 and 2 at 2.47 Å), 5 Ir (1 at 2.71, 2 at 2.96 and 2 at 2.97 Å) and 2 Mg at 2.78 Å", "Ir3": "3 Si (1 at 2.33 and 2 at 2.45 Å), 3 Mg (2 at 2.70 and 1 at 3.36 Å) and 7 Ir at 2.71 to 3.31 Å", "Ir4": "4 Si (1 at 2.33, 1 at 2.57 and 2 at 2.63 Å), 7 Ir at 2.84 to 3.06 Å and 2 Mg at 3.13 and 3.17 Å", "Ir5": "4 Si (1 at 2.36 and 3 at 2.42 Å), 5 Mg (2 at 2.80, 1 at 2.89 and 2 at 2.94 Å) and 3 Ir (1 at 2.84 and 2 at 2.94 Å)", "Si1": "6 Ir at 2.37 to 2.63 Å and 3 Mg (1 at 2.61 and 2 at 2.84 Å) [1 more Mg at 3.35 Å]", "Si2": "7 Ir at 2.33 to 2.47 Å", "Si3": "5 Ir at 2.36 to 2.57 Å and 4 Mg (2 at 2.71 and 2 at 2.76 Å)"}, "shortest_distances_of_other_pairs_Å": {"Si–Si": 3.65}, "lowest_mixture_of_other_formulas": [{"formula": "Mg4Ir13Si9", "space_group": "Pmmn", "share_of_atoms": 0.743, "formation_energy_eV_per_atom": -0.713, "structure_is_by_analogy": true}, {"formula": "Mg2Ir3Si", "space_group": "Cmmm", "share_of_atoms": 0.257, "formation_energy_eV_per_atom": -0.611, "structure_is_by_analogy": true}], "energy_above_that_mixture_meV_per_atom": 62}, "structure": {"cell": {"a": 3.975, "b": 24.11, "c": 6.02}, "sites": [["Mg", "4a", 0, 0.0155, 0], ["Mg", "4a", 0, 0.3319, 0.0335], ["Ir", "4a", 0, 0.0941, 0.3537], ["Ir", "4a", 0, 0.204, 0.8225], ["Ir", "4a", 0, 0.2061, 0.272], ["Ir", "4a", 0, 0.3705, 0.5365], ["Ir", "4a", 0, 0.4463, 0.1752], ["Si", "4a", 0, 0.1066, 0.7649], ["Si", "4a", 0, 0.2737, 0.5485], ["Si", "4a", 0, 0.4571, 0.7859]], "relaxed_in": "r²SCAN", "before_relaxation": {"source": "a calculated one from the Alexandria database", "space_group": "Cmc2_1", "cell": {"a": 4.01, "b": 24.437, "c": 6.019}, "sites": [["Mg", "4a", 0, 0.0152, 0], ["Mg", "4a", 0, 0.3325, 0.0357], ["Ir", "4a", 0, 0.0943, 0.3553], ["Ir", "4a", 0, 0.2039, 0.8222], ["Ir", "4a", 0, 0.2057, 0.2762], ["Ir", "4a", 0, 0.3707, 0.5357], ["Ir", "4a", 0, 0.4471, 0.1785], ["Si", "4a", 0, 0.1068, 0.7691], ["Si", "4a", 0, 0.2742, 0.5504], ["Si", "4a", 0, 0.4565, 0.7846]]}}, "notes_on_the_results": {"notes": ["No lower state came from starting with parallel spins. The first, coarse run had moments, which died in the relaxation."]}, "run_times": {"relaxation_and_ground_state": ["The learned potential PET-MAD, first guess at the structure, which DFT may not use (20 atoms): 23 s on 4 vCPUs (Intel Xeon).", "Our DFT code, r²SCAN single point, 2 runs (20 atoms): 33 s (120 k-points, light settings) and 38 s (40 k-points, spin-polarised) on 4 vCPUs.", "Our DFT code, r²SCAN single point, 3 runs (20 atoms): from 21 s (120 k-points, spin-polarised, light settings) to 26 s (360 k-points) on 16 vCPUs, summing to 68 s.", "Our DFT code, r²SCAN relaxation, 2 runs (20 atoms, 120 k-points, spin-polarised, 7 steps): 58 to 67 s each on 16 vCPUs (AMD EPYC).", "Our DFT code, r²SCAN single point with band energies (20 atoms, 160 k-points, bands at 186 k-points): 26 s on 16 vCPUs (AMD EPYC).", "Our DFT code, r²SCAN single point with density of states (20 atoms, 100 k-points, 800-point k-mesh for the density of states): 34 s on 16 vCPUs (AMD EPYC).", "Our DFT code, r²SCAN+SOC single point with density of states (20 atoms, 100 k-points, 800-point k-mesh for the density of states): 1.9 min on 16 vCPUs (AMD EPYC).", "Together these used 1.7 vCPU-hours."]}}